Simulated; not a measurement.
{"formula": "CrN2Se2", "space_group": "C2/m", "property": "Bader charges", "method": {"name": "r²SCAN+rVV10, with Bader's analysis of the density", "program": "our DFT code", "known_error": "In our tests on over 100 crystals, our DFT code's and VASP's mean charges of an element differed by 0.01 e in the median, and by about 0.3 e at most, in perchlorates, where our DFT code's match a calculation with all the electrons."}, "notes": ["A Bader charge is not an oxidation state: in a salt it's usually smaller, and in an alloy it also counts how the atoms share the space.", "Our own script averages the atoms' charges, and gives any maximum of the density on a bond between two like atoms of a non-metal or metalloid to those atoms.", "Electrons between the atoms, as in an electride, count as an atom's unless the density has a maximum there.", "The remaining notes are on the crystal's structure and ground state.", "r²SCAN+rVV10 can give a metal moments that are too large, or that the real one lacks, and can choose the wrong order."], "caution": "The crystal's structure or ground state is in some doubt; see the notes after the results.", "structure": {"cell": {"a": 5.862, "b": 3.344, "c": 10.362, "beta": 96.45}, "sites": [["Cr", "2a", 0, 0, 0], ["N", "4i", 0.4489, 0, 0.4525], ["Se", "4i", 0.3011, 0, 0.8496]], "relaxed_in": "r²SCAN+rVV10", "starting_structure": "a calculated one from the Alexandria database"}, "values": {"mean_charges_e": {"Cr": 1.19, "N": -0.01, "Se": -0.58}, "mean_basin_volumes_Å3": {"Cr": 9.9, "N": 17.4, "Se": 28.0}}, "ground_state": {"method": "r²SCAN+rVV10", "program": "our DFT code", "energy_above_hull_meV_per_atom": 59, "magnetic_order": "antiferromagnetic"}, "notes_on_the_results": {"notes": ["The remaining notes are on the crystal's structure and ground state.", "In its magnetic order, a distortion shifts atoms by up to 0.07 Å, which is averaged out in the structure that is given.", "The ground state's bands, in r²SCAN+rVV10, touch or overlap only slightly, and that functional can close a real gap."]}, "run_times": {"this_property": ["Our DFT code, r²SCAN+rVV10 single point with Bader charges (20 atoms, 240 k-points, spin-polarised): 69 s on 16 vCPUs (AMD EPYC)."]}}